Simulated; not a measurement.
{"formula": "Y2TiCo2", "space_group": "Immm", "property": "altermagnetism and spin splitting", "method": {"name": "r²SCAN", "program": "dft", "known_error": "Its classing of a given order agreed with a second analysis for all 137 antiferromagnets in our tests, so it is as sure as the calculated order and structure."}, "notes": ["In the calculated order, spins are parallel out to 2.39 Å, and opposed in all of the Co–Ti pairs at 2.48 Å and in none of the Co–Co pairs at 3.14 Å. The real crystal's pattern can be another.", "The remaining notes are on the crystal's structure and ground state.", "r²SCAN puts the magnetic metals Cr, Fe and Co too low in energy beside many of their compounds, so one that has been made can seem unstable, most of all where that element is among its competing phases.", "r²SCAN can give a metal moments that are too large, or that the real one lacks, and can choose the wrong order."], "caution": "The crystal's structure or ground state is in some doubt; see the notes after the results.", "values": {"is_altermagnet": false, "largest_spin_moment_within_a_sphere_μB": 1.02}, "structure": {"cell": {"a": 3.831, "b": 5.532, "c": 9.127}, "sites": [["Y", "4i", 0, 0, 0.2981], ["Ti", "2b", 0, 0.5, 0.5], ["Co", "4g", 0, 0.2837, 0]], "relaxed_in": "r²SCAN", "starting_structure": "a calculated one from the Alexandria database"}, "ground_state": {"method": "r²SCAN", "program": "dft", "energy_above_hull_meV_per_atom": 129, "magnetic_order": "antiferromagnetic", "kind_of_order_is_decided_in_this_method": false}, "notes_on_the_results": {"notes": ["It isn't an altermagnet, since a translation takes one spin's atoms to the other's, which makes the two spins' bands the same at every k-point. None of the orders that were searched is one.", "The remaining notes are on the crystal's structure and ground state.", "The magnetic order is undecided, since the lowest states are too close to rank with confidence."]}}